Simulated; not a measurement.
{"formula": "Sr2Zr2Sb2OF2", "space_group": "I4/mmm", "property": "plasma frequency and Fermi velocity", "method": {"name": "r²SCAN", "program": "The DFT code and BoltzTraP2 26.3.1", "known_error": "In our tests on 28 metals, its plasma frequencies missed the measured ones by 13% in the median and were mostly too high, most of all in the magnets Fe and FeSn, at 1.7 and 2.6 times the measured."}, "notes": ["BoltzTraP2 interpolated the bands from 9615 irreducible k-points. The sums over the Fermi surface are at 300 K, without spin–orbit coupling, averaged over magnetic domains. The plasma frequency is Drude's, unscreened. All electrons are taken to have one mean free path λ, which isn't calculated. Correlations that make electrons heavier are left out.", "These are the figures of the magnetic order that is given, and can change much with that order.", "The remaining notes are on the crystal's structure and ground state.", "Without a U, r²SCAN can turn an insulating oxide or halide with moments into a metal."], "caution": "Some of these results are doubtful; see the notes after them.", "values": {"plasma_frequency_eV": 0.79, "rms_fermi_velocity_1e5_m_per_s": 2.44, "resistivity_times_mean_free_path_1e-16_ohm_m2": 233, "lowest_plasma_frequency_eV": 0.15, "highest_plasma_frequency_eV": 0.97, "resistivity_times_mean_free_path_along_best_axis_1e-16_ohm_m2": 159, "resistivity_times_mean_free_path_along_worst_axis_1e-16_ohm_m2": null}, "structure": {"cell": {"a": 4.353, "c": 20.488}, "sites": [["Sr", "4e", 0, 0, 0.188], ["Zr", "4c", 0, 0.5, 0], ["Sb", "4e", 0, 0, 0.3973], ["O", "2a", 0, 0, 0], ["F", "4d", 0, 0.5, 0.25]], "relaxed_in": "r²SCAN", "starting_structure": "a calculated one from the Open Quantum Materials Database"}, "ground_state": {"method": "r²SCAN", "program": "dft", "energy_above_hull_meV_per_atom": 6, "magnetic_order": "antiferromagnetic"}, "notes_on_the_results": {"notes": ["The plasma frequency is 0.97 eV in the ab plane and 0.15 along c, with a root mean square of 0.79. On their own k-mesh, these sums have 0.087 states per eV and atom at the Fermi level.", "The resistivity times λ is 159 × 10⁻¹⁶ Ω m² in the ab plane and 3900 along c, with a harmonic mean of 233. A product of over 999 isn't given as a value, since it is only rough, and the k-mesh's noise can make it far too low.", "A plasma frequency under 0.2 eV may be mostly the k-mesh's noise.", "In this method it has few carriers, whose number rests on a slight overlap of the bands, so these figures are only rough.", "The remaining notes are on the crystal's structure and ground state.", "Only some starts reach its moments, and DFT often gives such a metal moments that the real one lacks, so this one's may not be real.", "In its magnetic order, a distortion strains the crystal by up to 0.4%, which is averaged out in the structure that is given."]}, "run_times": {"this_property": ["r²SCAN single point with band energies, 23 runs (18 atoms, 288 k-points, spin-polarised): from 63 s (bands at 64 k-points) to 3.0 min (bands at 1,068 k-points) on 16 vCPUs (AMD EPYC), summing to 49 min.", "BoltzTraP2, band interpolation and Boltzmann transport, 4 runs (18 atoms, 8 bands): from 3 s (64 irreducible k-points) to 8 s (1,171 irreducible k-points) on 4 vCPUs (AMD EPYC), summing to 17 s.", "BoltzTraP2, band interpolation and Boltzmann transport, 2 runs (18 atoms, 8 bands): 74 s (3,554 irreducible k-points) and 4.8 min (9,615 irreducible k-points) on 32 vCPUs (AMD EPYC).", "Together these used 16 vCPU-hours."]}}